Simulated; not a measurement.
{"material": "amorphous Ge₄₉In₁₉Te₃₂", "nominal_atomic_percent": {"Ge": 49.0, "In": 19.0, "Te": 32.0}, "how_its_cells_were_made": "A learned potential (a NEP) cooled 6 melts of about 100 atoms (starting temperature 1200 K) at 0.7 K/ps, under 0.3 GPa, and another, PET-MAD, annealed them. VASP, in r²SCAN+rVV10 without spin, then relaxed each glass's atoms and volume at 0 K. The melts were cooled under a load, which was chosen to bring six trial glasses near their measured densities. So fast a quench leaves more disorder than a real glass has, and the composition may really crystallise or unmix.", "cells": 6, "density": {"method": "The volume that VASP's r²SCAN+rVV10 gave after the learned potential's quench.", "known_error": "It was about 4% under the measured density in 32 chalcogenide glasses and films.", "g_per_cm3": 5.72}, "thermal_conductivity": {"method": "Calculated by the harmonic theory of Allen and Feldman, in r²SCAN+rVV10 without spin, by our plane-wave PAW DFT code. That relaxed each cell's atoms again at its volume, to 0.003 eV/Å, and found its force constants by perturbation theory, at 300 eV and Γ. They were interpolated to 4×4×4 wavevectors. The long-ranged forces of the Born charges are left out in every cell, and the levels there are smeared by 0.05 eV. A mode's diffusivity sums its couplings to the others by the heat flux, and we gave that sum's delta function a Gaussian's standard deviation of 0.34 to 0.38 meV, which is four spacings of the lower half of the modes. The modes have Bose–Einstein statistics, and the structure is frozen at every temperature. Anharmonicity, the long free paths of sound waves, any electrons' heat and a film's interfaces are left out.", "known_error": "It usually reads low, and it failed its check on changes. For about 35 chalcogenide glasses and films at room temperature, it gave a median of about 0.75 of the measured value, and 0.6 to 1.15 for eight in ten. Most bulk selenides read about 0.7, as did Ge₂Sb₂Te₅, the best-measured film, while one laboratory's films and two Te-rich glasses mostly read high. It followed the changes among bulk Ge–Ga–Se glasses, but among like tellurides it did worse than assuming none. Other temperatures are unchecked, and many such glasses soften or crystallise below 600 K.", "numerical_tests": "In tests on about ten chalcogenide cells, another k-point moved the value at 300 K by up to 4%, and the recommended 500 eV by about 1% at most. Leaving out the Born charges' forces lowered it by 2 to 6%. VASP's force constants, with our own sum, gave 7% more in one cell. Twice the atoms moved GeSe₂'s by −1 ± 3%.", "at_300_k_w_per_m_k": 0.195, "its_standard_error_over_the_cells": 0.004, "by_cell_at_300_k_w_per_m_k": {"1": 0.206, "2": 0.194, "3": 0.199, "4": 0.204, "5": 0.182, "6": 0.183}, "thermal_diffusivity_at_300_k_mm2_per_s": 0.139, "by_temperature_w_per_m_k": {"100 K": 0.175, "150 K": 0.187, "200 K": 0.191, "250 K": 0.193, "300 K": 0.195, "400 K": 0.196, "500 K": 0.197, "600 K": 0.197}, "notes_on_the_results": {"cautions": ["Cell 5: Its response to a field was very uneven, or off by over 10% by the program's estimate, so it was run again without the field."]}}, "minimum_thermal_conductivity": {"method": "Cahill and Pohl's formula, for comparison, with the speeds of sound from Voigt's averages of VASP's r²SCAN+rVV10 elastic constants. For those a learned potential proposed how the ions follow a strain.", "known_error": "It reads high. For about 35 chalcogenides, the value at 300 K was a median 1.3 times the measured one, and 1.1 to 2.1 for eight in ten. Such cells' Young's moduli average about 14% under the measured ones, so the speeds are probably a little low.", "longitudinal_and_transverse_speeds_km_per_s": [3.17, 1.77], "at_300_k_w_per_m_k": 0.39, "at_high_temperature_w_per_m_k": 0.4}, "thermodynamics": {"method": "Our harmonic sums over the same r²SCAN+rVV10 modes of our DFT code, at constant volume.", "known_error": "They weren't checked against measurements. They leave out anharmonicity, expansion, the glass transition and the configurational entropy.", "heat_capacity_j_per_g_k": {"100 K": 0.19, "150 K": 0.219, "200 K": 0.233, "250 K": 0.24, "300 K": 0.244, "400 K": 0.248, "500 K": 0.25, "600 K": 0.251}, "vibrational_entropy_at_300_k_j_per_k_and_mole_of_atoms": 43.2, "zero_point_energy_mev_per_atom": 23.4}, "vibrations": {"method": "Our sums over the same harmonic r²SCAN+rVV10 modes and Allen–Feldman diffusivities of our DFT code, with the cells pooled. A participation ratio is 1 where all atoms share a mode's energy equally.", "known_error": "They weren't checked against measurements. In four cells of various glasses, VASP's wavenumbers agreed within about 5 cm⁻¹ (root mean square). So small a cell describes the lowest band poorly, and overstates a localised mode's participation ratio.", "columns": ["per cent of the modes", "their mean diffusivity in mm²/s", "per cent of the conductivity at 300 K", "their mean participation ratio at Γ"], "by_wavenumber_per_cm": {"0 to 20": [1.4, 0.695, 7.2, 0.18], "20 to 40": [8.3, 0.296, 18.3, 0.32], "40 to 60": [13.1, 0.23, 22.4, 0.44], "60 to 80": [13.3, 0.194, 19.0, 0.47], "80 to 100": [10.8, 0.146, 11.6, 0.42], "100 to 120": [7.0, 0.114, 5.8, 0.3], "120 to 140": [6.8, 0.1, 4.9, 0.27], "140 to 160": [7.0, 0.077, 3.8, 0.25], "160 to 180": [6.3, 0.056, 2.5, 0.23], "180 to 200": [5.7, 0.035, 1.4, 0.17], "200 to 220": [5.5, 0.032, 1.2, 0.18], "220 to 240": [4.7, 0.023, 0.7, 0.14], "240 to 260": [5.2, 0.022, 0.8, 0.15], "260 to 280": [4.2, 0.013, 0.4, 0.1], "280 to 300": [0.8, 0.002, 0.0, 0.05]}}, "run_times": ["r²SCAN+rVV10 relaxation, perturbation theory and Allen–Feldman sums in our DFT code, 6 runs (96 to 104 atoms): 804 to 1,152 s each on 16 vCPUs (AMD EPYC).", "r²SCAN+rVV10 relaxation, perturbation theory with a field and Allen–Feldman sums in our DFT code (96 atoms): 965 s on 16 vCPUs (AMD EPYC)."]}